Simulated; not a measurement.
{"formula": "Ti2S3", "space_group": "P2_1/m", "property": "relaxed structure and formation energy", "method": {"name": "r²SCAN", "program": "dft", "known_error": "On compounds other than oxides and halides in our tests, it missed measured formation enthalpies by 0.06 eV per atom and volumes by 1.6% on average. Its competing phases and elements may have used one too. Put on one zero, their energies agreed within 0.13 meV per atom in nine of ten, but about one magnetic run in fifty ended in another state."}, "notes": ["A learned potential took the relaxation's first steps, and DFT finished it. No distortion of lower symmetry was looked for, except any that an order of spins or orbitals brings, so the crystal may be unstable against one.", "The hull is built from a list of measured and predicted phases of these elements, in the same method. Most of those were relaxed by a learned potential and then loosely by DFT, which in a few left the potential's cell as it was.", "In our tests the cohesive energies of 22 transition metals missed by 0.4 eV per atom on average, and a compound carries its elements' errors in proportion.", "A label such as Ti1 counts that element's sites, in the structure's order.", "The formation energy is relative to ω-Ti (lower in r²SCAN than its usual form) and orthorhombic S₈."], "caution": "Some of these results are doubtful; see the notes after them.", "structure": {"cell": {"a": 6.134, "b": 3.445, "c": 8.722, "beta": 103.82}, "sites": [["Ti", "2e", 0.1355, 0.25, 0.1535], ["Ti", "2e", 0.2756, 0.25, 0.5016], ["S", "2e", 0.5199, 0.25, 0.3248], ["S", "2e", 0.7551, 0.25, 0.0019], ["S", "2e", 0.9683, 0.25, 0.6606]], "relaxed_in": "r²SCAN", "before_relaxation": {"source": "a calculated one from the Alexandria database", "space_group": "P2_1/m", "cell": {"a": 6.089, "b": 3.411, "c": 8.855, "beta": 103.9}, "sites": [["Ti", "2e", 0.13, 0.25, 0.1504], ["Ti", "2e", 0.2734, 0.25, 0.5024], ["S", "2e", 0.5174, 0.25, 0.3251], ["S", "2e", 0.7495, 0.25, 0.0011], ["S", "2e", 0.9727, 0.25, 0.6634]]}}, "values": {"formation_energy_eV_per_atom": -1.618, "energy_above_hull_meV_per_atom": 23, "cohesive_energy_eV_per_atom": 5.26, "band_gap_eV": 0.0, "states_at_fermi_level_per_eV_per_atom": 0.28, "unenhanced_sommerfeld_coefficient_mJ_per_K2_per_mol_of_atoms": 0.67, "density_g_per_cm3": 3.56, "volume_Å3_per_atom": 17.9, "magnetic_order": "none", "dimensions_of_bonding": 3, "is_polar": false, "nearest_neighbours_Å": {"Ti–S": 2.39}, "neighbours": {"Ti1": "6 S (3 at 2.39, 1 at 2.47 and 2 at 2.55 Å) and 1 Ti at 2.95 Å [TiS₆ octahedron, angles 85 to 93°]", "Ti2": "6 S at 2.39 to 2.59 Å and 3 Ti (1 at 2.95 and 2 at 3.25 Å) [TiS₆ octahedron, angles 84 to 95°]", "S1": "4 Ti (1 at 2.39, 2 at 2.43 and 1 at 2.47 Å)", "S2": "3 Ti at 2.39 Å", "S3": "5 Ti (2 at 2.49, 2 at 2.55 and 1 at 2.59 Å)"}, "lowest_mixture_of_other_formulas": [{"formula": "Ti5S8", "space_group": "C2/m", "share_of_atoms": 0.65, "formation_energy_eV_per_atom": -1.606, "structure_is_from": "the Materials Project"}, {"formula": "Ti3S4", "space_group": "P6_3/m", "share_of_atoms": 0.35, "formation_energy_eV_per_atom": -1.663, "structure_is_by_analogy": true}], "energy_above_that_mixture_meV_per_atom": 8}, "measured": ["Measured on Ti2S3 (phase not stated): density 3.56 g/cm³ (298 K).", "Measured on Ti2S3 (phase not stated): density 3.58 g/cm³.", "Measured on Ti2S3 (phase not stated): density 3.67 g/cm³."], "notes_on_the_results": {"notes": ["The states at the Fermi level are averaged over about 0.1 eV. Its bands overlap so little that this average may be what gives it most of them, so they and the Sommerfeld coefficient are only rough.", "Through its 6 S, Ti1 shares a face with 1 Ti, edges with 4 Ti, and corners with 6 Ti (Ti–S–Ti 128 to 132°). Through its 6 S, Ti2 shares a face with 1 Ti, edges with 6 Ti, and corners with 6 Ti (Ti–S–Ti 128 to 132°).", "The crystal lies 23 meV per atom above another structure of this formula, one built by analogy with a form of Hf₂Se₃, in space group Cc. That structure has a formation energy of −1.641 eV per atom and 17.5 Å³ per atom, and is listed with 20 atoms in its primitive cell. On its own mesh of k-points, that structure's gap is zero in r²SCAN (a full calculation may find another magnetic order, and a gap that differs by about 1 eV).", "No lower state came from starting with parallel or opposed spins. The first, coarse run had moments, which died in the relaxation.", "It has no gap, as the valence and conduction bands overlap, by at least 0.10 eV."]}, "run_times": {"relaxation_and_ground_state": ["The learned potential PET-MAD, first guess at the structure, which DFT may not use (10 atoms): 19 s on 4 vCPUs (AMD EPYC).", "r²SCAN single point, 5 runs (10 atoms): from 7 s (192 k-points, light settings) to 15 s (200 k-points, light settings) on 4 vCPUs (AMD EPYC), summing to 50 s.", "r²SCAN single point, 9 runs: from 7 s (10 atoms, 168 k-points, spin-polarised, light settings) to 22 s (20 atoms, 96 k-points, spin-polarised, light settings) on 16 vCPUs (AMD EPYC), summing to 1.9 min.", "r²SCAN relaxation, 2 runs (10 atoms, 216 k-points, spin-polarised): 26 s (9 steps) and 52 s (11 steps) on 16 vCPUs (AMD EPYC).", "r²SCAN single point with band energies, 2 runs (10 atoms, 270 k-points): 15 s (bands at 351 k-points) and 32 s (bands at 1,162 k-points) on 16 vCPUs (AMD EPYC).", "r²SCAN single point with band energies, 2 runs (10 atoms, 270 k-points): 17 s (bands at 16 k-points) and 25 s (bands at 15 k-points) on 4 vCPUs (AMD EPYC).", "Together these used 72 vCPU-minutes."]}}